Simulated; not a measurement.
{"formula": "ScNiGa3", "space_group": "Pnma", "property": "orbital make-up of the electronic states", "method": {"name": "r²SCAN, with Löwdin's projections of the states", "program": "our DFT code", "known_error": "In our tests on 61 crystals, our DFT code and VASP agreed within 0.05 eV on a centre and 1 point on a share nine times in ten, but another choice of orbitals often changes a share by 10 to 60% of itself, and typically moves a centre by 0.1 eV, or by 0.3 for an early metal's d and 0.7 for a metal's p."}, "notes": ["Our DFT code projects the states on free atoms' orbitals, made orthogonal by Löwdin's method, and our own script averages over energy, so counts and shares are approximate.", "A shell's centre is the mean energy of the middle 80% of its filled states, over all its element's atoms, and its marks are the means around their 10% and 90% points. Its count includes its share of the bonds, so a formally empty shell has one too.", "Energies are from the Fermi level, and states are counted down to −12 eV, or −17 for Sc 3d, Ga 4s and Ga 4p. A shell may have gaps between its marks, so its centre is a mean and needn't be a level. Weight in a distant band can pull a mark far out, and the centre too.", "Densities of states are of both spins, and are converged to about 5%, except beside narrow peaks and in dips. Those at the Fermi level are averaged over about 0.1 eV, so beside a steep edge they take in its tail.", "The rest of the states lies in shells that aren't named, such as most elements' outer s, or in no orbital, as between the atoms. Most metals' empty p shells aren't projected on, so their neighbours' counts and shares take in part of that weight.", "The d shell of Sc is wide enough to take in part of the neighbours' states, so its weight in the filled states and at the Fermi level can be too high."], "structure": {"cell": {"a": 7.901, "b": 3.937, "c": 10.191}, "sites": [["Sc", "4c", 0.1973, 0.25, 0.016], ["Ni", "4c", 0.1057, 0.25, 0.3538], ["Ga", "4c", 0.0597, 0.25, 0.5862], ["Ga", "4c", 0.3546, 0.25, 0.715], ["Ga", "4c", 0.3963, 0.25, 0.311]], "relaxed_in": "r²SCAN", "starting_structure": "a calculated one from the Alexandria database"}, "values": {"filled_shells": {"Sc 3d": {"electrons_per_atom": 1.9, "centre_eV": -1.87, "lower_mark_eV": -5.9, "upper_mark_eV": -0.2}, "Ni 3d": {"electrons_per_atom": 8.9, "centre_eV": -2.33, "lower_mark_eV": -3.7, "upper_mark_eV": -1.2}, "Ga 4s": {"electrons_per_atom": 1.1, "centre_eV": -6.71, "lower_mark_eV": -10.1, "upper_mark_eV": -2.6}, "Ga 4p": {"electrons_per_atom": 2.3, "centre_eV": -3.63, "lower_mark_eV": -8.4, "upper_mark_eV": -0.8}}, "states_at_the_fermi_level_per_eV_per_atom": 0.39, "mean_states_per_eV_per_atom_in_ranges_from_the_fermi_level": {"−1.5 to 0 eV": 0.57, "−0.3 to 0 eV": 0.5, "0 to 0.3 eV": 0.34, "0 to 1.5 eV": 0.34}, "shares_at_the_fermi_level_percent": {"Sc 3d": 38, "Ga 4p": 35, "Ni 3d": 18, "Ga 4s": 5, "the rest": 4}, "states_at_the_fermi_level_per_eV_per_atom_of_its_element": {"Sc 3d": 0.75, "Ni 3d": 0.35, "Ga 4s": 0.033, "Ga 4p": 0.23}}, "ground_state": {"method": "r²SCAN", "program": "our DFT code", "energy_above_hull_meV_per_atom": 33, "magnetic_order": "none"}, "notes_on_the_results": {"notes": ["Within 1.5 eV of the Fermi level the density of states, per eV and atom and averaged over about 0.1 eV, is highest (0.88) at −1.45 eV. Within 1.5 eV of the Fermi level it is lowest (0.31) at +1.30 eV."]}, "run_times": {"this_property": ["Our DFT code, r²SCAN single point with density of states (20 atoms, 180 k-points, 1,071-point k-mesh for the density of states): 79 s on 16 vCPUs (AMD EPYC)."]}}